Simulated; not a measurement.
{"formula": "BaSr2F", "space_group": "Fd-3m", "property": "Bader charges", "method": {"name": "r²SCAN+rVV10, with Bader's analysis of the density", "program": "our DFT code", "known_error": "In our tests on over 100 crystals, our DFT code's and VASP's mean charges of an element differed by 0.01 e in the median, and by about 0.3 e at most, in perchlorates, where our DFT code's match a calculation with all the electrons."}, "notes": ["A Bader charge is not an oxidation state: in a salt it's usually smaller, and in an alloy it also counts how the atoms share the space.", "Our own script averages the atoms' charges, and gives any maximum of the density on a bond between two like atoms of a non-metal or metalloid to those atoms.", "Electrons between the atoms, as in an electride, count as an atom's unless the density has a maximum there."], "structure": {"origin_choice": 2, "cell": {"a": 11.336}, "sites": [["Ba", "8a", 0.125, 0.125, 0.125], ["Sr", "16d", 0.5, 0.5, 0.5], ["F", "8b", 0.375, 0.375, 0.375]], "relaxed_in": "r²SCAN+rVV10", "starting_structure": "a calculated one from the Alexandria database"}, "values": {"mean_charges_e": {"Ba": 0.81, "Sr": 0.08, "F": -0.97}, "mean_basin_volumes_Å3": {"Ba": 48.5, "Sr": 58.5, "F": 16.7}}, "ground_state": {"method": "r²SCAN+rVV10", "program": "our DFT code", "energy_above_hull_meV_per_atom": 68, "magnetic_order": "none"}, "run_times": {"this_property": ["Our DFT code, r²SCAN+rVV10 single point with Bader charges (8 atoms, 6×6×6 k-mesh): 20 s on 4 vCPUs (AMD EPYC)."]}}